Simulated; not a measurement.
{"formula": "Ti4O7", "space_group": "P-1", "property": "relaxed structure and ground state", "method": {"name": "PBEsol", "program": "dft", "in_general": "The crystal is relaxed with density functional theory in a plane-wave PAW code, using PBEsol, a GGA functional, with spin. DFT starts from a learned potential's guess (PET-MAD or PET-OMat) where that lies near the starting structure, and from the starting structure too where the guess goes far. A few collinear magnetic orders are tried wherever a moment survives, and the relaxation keeps the starting symmetry unless such an order lowers it. All this is at 0 K, for perfectly ordered crystals, without zero-point energy, spin–orbit coupling, a Hubbard U or long-range dispersion forces.", "caveats": ["The ground state's runs didn't search the filling of the open d or f shell, so a state of lower energy, perhaps with a gap, may have been missed."]}, "values": {"volume_Å3_per_atom": 10.38, "density_g_per_cm3": 4.41, "formation_energy_eV_per_atom": -3.07, "band_gap_eV": 0.0, "magnetic_order": "ferromagnetic", "net_spin_moment_μB_per_formula_unit": 0.7, "largest_atomic_spin_moment_μB": 0.21}, "structure": {"cell": {"a": 5.559, "b": 6.863, "c": 7.096, "alpha": 64.12, "beta": 71.15, "gamma": 75.18}, "sites": [["Ti", "2i", 0.1835, 0.0951, 0.265], ["Ti", "2i", 0.1857, 0.0968, 0.7612], ["Ti", "2i", 0.2848, 0.6238, 0.5927], ["Ti", "2i", 0.2842, 0.6339, 0.083], ["O", "2i", 0.025, 0.1742, 0.5189], ["O", "2i", 0.0851, 0.3861, 0.7669], ["O", "2i", 0.173, 0.779, 0.7978], ["O", "2i", 0.2059, 0.9471, 0.0675], ["O", "2i", 0.3535, 0.3372, 0.0874], ["O", "2i", 0.3887, 0.5349, 0.3474], ["O", "2i", 0.465, 0.8955, 0.3729]], "relaxed_in": "PBEsol", "starting_structure": "a measured one from the Crystallography Open Database", "before_relaxation": {"space_group": "P-1", "cell": {"a": 5.594, "b": 6.913, "c": 7.13, "alpha": 64.09, "beta": 70.98, "gamma": 75.32}, "sites": [["Ti", "2i", 0.1813, 0.0987, 0.2582], ["Ti", "2i", 0.1875, 0.1005, 0.7573], ["Ti", "2i", 0.2826, 0.6281, 0.5915], ["Ti", "2i", 0.2828, 0.6319, 0.0892], ["O", "2i", 0.0271, 0.1692, 0.5218], ["O", "2i", 0.0862, 0.3862, 0.7631], ["O", "2i", 0.1762, 0.7792, 0.8001], ["O", "2i", 0.2091, 0.9468, 0.0622], ["O", "2i", 0.3536, 0.3404, 0.083], ["O", "2i", 0.3915, 0.5318, 0.3456], ["O", "2i", 0.4602, 0.8956, 0.373]]}}, "measured": ["Measured at an unlisted temperature: a = 5.594 Å, b = 6.913 Å, c = 7.130 Å, α = 64.09°, β = 70.98° and γ = 75.32° (Hodeau and Marezio, Journal of Solid State Chemistry, 1979; COD 1008049). The relaxed volume is 1.8% smaller. In the measured cell, the relaxed fractional coordinates put every atom within 0.05 Å of its measured place."], "notes_on_the_results": {"notes": ["Relaxed Ti₄O₇: space group P-1, 22 atoms in the primitive cell, 10.38 Å³ per atom, 4.41 g/cm³", "Neighbours: Ti1, Ti2, Ti3 and Ti4 have 6 O at 1.86 to 2.15 Å [TiO₆ octahedron, uneven bonds, angles 77 to 104°]. O1, O3 and O4 have 4 Ti at 1.97 to 2.15 Å. O2, O5, O6 and O7 have 3 Ti at 1.86 to 2.08 Å. The shortest Ti–Ti distance is 2.80 Å.", "Formation energy: −3.070 eV per atom, from ω-Ti (space group P6/mmm; PBEsol puts this form 14 meV per atom lower than hcp Ti) and O₂ molecules.", "Magnetism: undecided, since the lowest states are too close to rank with confidence. One has no moments, and the results here are for another, which is ferromagnetic, with a net moment of 0.70 μB per formula unit (μ₀M = 0.072 T). The moments within atomic spheres, whose radii are about 0.4 of each atom's shortest bond and so grow with it, are Ti1 0.06, Ti2 0.06, Ti3 0.15, Ti4 0.21 μB.", "This is the lowest state found from 14 collinear starts. On the structure relaxed from parallel spins, rougher runs with fewer k-points give the states these energies in meV per magnetic atom, by the share of Ti4–Ti4 pairs that are opposed: parallel, 0; none at 4.69 Å and all at 5.46 Å, +2.5; all at 4.69 Å and all at 5.46 Å, +2.8; no moments, +5.5. With each relaxed and with the full k-points, the best other state lies 1.8 meV per magnetic atom higher. The atoms that count as magnetic here are half of the Ti.", "Band gap (PBEsol): none, so it is a metal. The density of states at the Fermi level, averaged over about 0.1 eV, is 0.49 per eV per atom. Its spin polarisation is 29%, in favour of the majority spin."]}, "run_times": {"this_calculation": ["The learned potential PET-MAD, first guess at the structure, which DFT may not use (22 atoms): 12 s on 4 vCPUs (AMD EPYC).", "PBEsol single point, 2 runs (22 atoms): 7 s (96 k-points, light settings) and 20 s (36 k-points, spin-polarised) on 4 vCPUs (AMD EPYC).", "PBEsol single point, 24 runs: from 10 s (22 atoms, 96 k-points, spin-polarised, light settings) to 6.9 min (44 atoms, 224 k-points, spin-polarised) on 16 vCPUs, summing to 40 min.", "PBEsol relaxation, 2 runs (22 atoms, 175 k-points): 47 s (8 steps) and 6.4 min (spin-polarised, 9 steps) on 16 vCPUs.", "PBEsol single point with band energies, 2 runs (22 atoms, 448 k-points, spin-polarised): 2.3 min (bands at 268 k-points) and 2.4 min (bands at 267 k-points) on 16 vCPUs (AMD EPYC).", "Together these used 14 vCPU-hours."]}}